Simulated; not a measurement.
{"formula": "Ag5Cl2F3", "space_group": "C2/m", "property": "band gap", "method": {"name": "HSE06, without phonons or spin–orbit coupling, but for the values that name the coupling", "program": "dft", "known_error": "In our tests on 80 compounds of Cu or Ag, HSE06 missed the measured gap by 0.35 eV on average, and was usually too narrow."}, "notes": ["Coordinates of k are in the reciprocal axes of the conventional cell."], "structure": {"cell": {"a": 12.6, "b": 3.88, "c": 8.461, "beta": 123.68}, "sites": [["Ag", "2a", 0, 0, 0], ["Ag", "4i", 0.0952, 0, 0.442], ["Ag", "4i", 0.2923, 0, 0.1931], ["Cl", "4i", 0.338, 0, 0.7378], ["F", "2d", 0, 0.5, 0.5], ["F", "4i", 0.1144, 0, 0.8479]], "relaxed_in": "r²SCAN", "starting_structure": "a calculated one from the Alexandria database"}, "values": {"band_gap_eV": 1.71, "gap_type": "indirect", "valence_top_at": "zone-boundary point k = (1, 0, −0.5)", "conduction_bottom_at": "Γ", "least_direct_gap_eV": 1.91, "least_direct_gap_at": "Γ", "band_gap_with_spin_orbit_eV": 1.66}, "ground_state": {"method": "r²SCAN", "program": "dft", "energy_above_hull_meV_per_atom": 4, "band_gap_eV": 0.64, "magnetic_order": "none"}, "notes_on_the_results": {"notes": ["The gap with spin–orbit coupling is HSE06's, less the 0.05 eV that the coupling takes from the gap in r²SCAN on this structure."]}, "run_times": {"this_property": ["HSE06 single point with band energies (10 atoms, 108 k-points, bands at 5 k-points): 42 s on 16 vCPUs (Intel Xeon).", "r²SCAN+SOC single point with band energies (10 atoms, 108 k-points, with a search for the band edges over many further k-points): 19 s on 16 vCPUs (Intel Xeon).", "Together these used 16 vCPU-minutes.", "Of these, the runs added for a study of the band edges with spin–orbit coupling (methods run: r²SCAN+SOC) used 5.1 vCPU-minutes.", "A calculation may also rest on runs that weren't added for it."]}}